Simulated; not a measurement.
{"formula": "NbSi2", "space_group": "P6_222", "property": "shifts of the vibrations at Γ with pressure", "method": {"name": "harmonic modes at Γ, from force constants by perturbation theory in r²SCAN, in cells with 2% less and more volume, with the shape and atoms relaxed", "program": "The DFT code, with our own scripts for the modes and their slopes", "known_error": "In our only test on a metal, Sb, the slope was nearly twice the measured one, while in 14 insulators without moments, half of 62 measured slopes, all under 10 cm⁻¹ per GPa, were met within 0.4."}, "notes": ["A Grüneisen parameter is −d ln ν/d ln V, and a slope is that times the frequency over the bulk modulus, both at zero pressure and 0 K.", "In our tests, two codes' Grüneisen parameters differed by up to 0.15 for lines above 170 cm⁻¹, and mostly by up to 0.4 for those from 90 to 150, and none under 90 was compared. For a line near 90 cm⁻¹ that pressure softens fast, they were −5.9 and −4.4.", "The k-points can move a metal's low modes far: in our tests a denser mesh raised one by half in one metal, and made a large imaginary one real in another."], "caution": "Some of these results are doubtful; see the notes after them.", "structure": {"cell": {"a": 4.796, "c": 6.579}, "sites": [["Nb", "3c", 0.5, 0, 0], ["Si", "6i", 0.1584, 0.3168, 0]], "relaxed_in": "r²SCAN", "starting_structure": "a measured one from the Crystallography Open Database"}, "values": {"highest_mode_slope_cm-1_per_GPa": 3.2, "highest_mode_gruneisen_parameter": 1.46, "least_gruneisen_parameter_of_modes_from_50_cm-1": 0.4, "modes": [{"frequency_cm-1": 148, "symmetry": "B2", "allowed_in": "neither Raman nor infrared", "gruneisen_parameter": 0.4, "slope_cm-1_per_GPa": 0.3, "kinetic_energy_and_motion": "Nb 63%, Si 37%"}, {"frequency_cm-1": 201, "symmetry": "E1", "allowed_in": "Raman and infrared", "gruneisen_parameter": 1.09, "slope_cm-1_per_GPa": 1.2, "kinetic_energy_and_motion": "Nb 72%, Si 28%"}, {"frequency_cm-1": 206, "symmetry": "E2", "allowed_in": "Raman", "gruneisen_parameter": 1.6, "slope_cm-1_per_GPa": 1.8, "kinetic_energy_and_motion": "Nb 74%, Si 26%"}, {"frequency_cm-1": 228, "symmetry": "B1", "allowed_in": "neither Raman nor infrared", "gruneisen_parameter": 1.36, "slope_cm-1_per_GPa": 1.7, "kinetic_energy_and_motion": "Nb 77%, Si 23%"}, {"frequency_cm-1": 235, "symmetry": "A2", "allowed_in": "infrared", "gruneisen_parameter": 1.69, "slope_cm-1_per_GPa": 2.2, "kinetic_energy_and_motion": "Si 85%"}, {"frequency_cm-1": 240, "symmetry": "E1", "allowed_in": "Raman and infrared", "gruneisen_parameter": 1.63, "slope_cm-1_per_GPa": 2.1, "kinetic_energy_and_motion": "Si 78%, Nb 22%"}, {"frequency_cm-1": 262, "symmetry": "B2", "allowed_in": "neither Raman nor infrared", "gruneisen_parameter": 1.98, "slope_cm-1_per_GPa": 2.9, "kinetic_energy_and_motion": "Si 63%, Nb 37%; stretches Nb–Si"}, {"frequency_cm-1": 270, "symmetry": "E1", "allowed_in": "Raman and infrared", "gruneisen_parameter": 1.76, "slope_cm-1_per_GPa": 2.6, "kinetic_energy_and_motion": "Si 74%, Nb 26%"}, {"frequency_cm-1": 292, "symmetry": "E2", "allowed_in": "Raman", "gruneisen_parameter": 2.02, "slope_cm-1_per_GPa": 3.2, "kinetic_energy_and_motion": "Si 85%, Nb 15%; stretches Si–Si and Nb–Si"}, {"frequency_cm-1": 300, "symmetry": "B1", "allowed_in": "neither Raman nor infrared", "gruneisen_parameter": 1.87, "slope_cm-1_per_GPa": 3.1, "kinetic_energy_and_motion": "Si 89%; stretches Nb–Si"}, {"frequency_cm-1": 334, "symmetry": "E2", "allowed_in": "Raman", "gruneisen_parameter": 1.7, "slope_cm-1_per_GPa": 3.1, "kinetic_energy_and_motion": "Si 93%; stretches Si–Si"}, {"frequency_cm-1": 353, "symmetry": "A1", "allowed_in": "Raman", "gruneisen_parameter": 1.62, "slope_cm-1_per_GPa": 3.1, "kinetic_energy_and_motion": "Si 100%; stretches Si–Si and Nb–Si"}, {"frequency_cm-1": 365, "symmetry": "E1", "allowed_in": "Raman and infrared", "gruneisen_parameter": 1.64, "slope_cm-1_per_GPa": 3.3, "kinetic_energy_and_motion": "Si 82%, Nb 18%; stretches Nb–Si"}, {"frequency_cm-1": 370, "symmetry": "B1", "allowed_in": "neither Raman nor infrared", "gruneisen_parameter": 1.65, "slope_cm-1_per_GPa": 3.4, "kinetic_energy_and_motion": "Si 88%"}, {"frequency_cm-1": 379, "symmetry": "A2", "allowed_in": "infrared", "gruneisen_parameter": 1.7, "slope_cm-1_per_GPa": 3.5, "kinetic_energy_and_motion": "Si 77%, Nb 23%; stretches Nb–Si"}, {"frequency_cm-1": 396, "symmetry": "E2", "allowed_in": "Raman", "gruneisen_parameter": 1.46, "slope_cm-1_per_GPa": 3.2, "kinetic_energy_and_motion": "Si 96%; stretches Nb–Si"}], "bulk_modulus_GPa": 182, "percent_change_of_axes_for_1_percent_of_volume": {"a": 0.37, "c": 0.26}}, "measured": ["Measured: bulk modulus 191.5 GPa (single crystal, resonant ultrasound spectroscopy)."], "ground_state": {"method": "r²SCAN", "program": "dft", "energy_above_hull_meV_per_atom": 0, "magnetic_order": "none"}, "notes_on_the_results": {"notes": ["If it's really a metal, free electrons largely hide the infrared lines.", "A separate calculation of its harmonic spectrum, by frozen waves, found no imaginary mode at its own wavevectors."]}, "run_times": {"this_property": ["r²SCAN relaxation in a fixed cell, 5 runs (9 atoms, 968 k-points): from 8 s (1 step) to 14 s (2 steps) on 16 vCPUs (AMD EPYC), summing to 54 s.", "r²SCAN DFPT Γ-point phonons with their ground state, 3 runs (9 atoms, 968 k-points): 2.9 to 3.6 min each on 16 vCPUs (AMD EPYC), summing to 9.6 min.", "Together these used 2.8 vCPU-hours."]}}